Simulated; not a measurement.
{"formula": "NaGa2UBr8", "space_group": "P2/m", "property": "magnetic ground state among collinear orders", "method": {"name": "r²SCAN+rVV10", "program": "dft", "known_error": "On compounds of Ce, Yb and the actinides in our tests, it told rightly whether a magnet has a net moment or is an antiferromagnet in 29 of 41, and gave moments to 30 of 43 that have no magnetic order. Its competing phases and elements may have used any of our builds. Put on one zero, their energies agreed within 0.13 meV per atom in nine of ten, but about one magnetic run in fifty ended in another state."}, "notes": ["The moments are spins alone, and a site's is that within a sphere whose radius is about 0.4 of its atom's shortest bond.", "A label such as Br2 counts that element's sites, in the structure's order.", "The values with spin–orbit coupling rest on a further run, with no atom moved and the spins started along c. All the others leave it out. A small change in an actinide's spin doesn't show that the coupling matters little.", "A partly filled 5f shell has several states in r²SCAN, and a calculation can end in one that is up to 0.1 eV per atom above the lowest, with another gap and another ranking of the magnetic orders.", "The moments on uranium are the spins alone, without the orbital moment, which opposes the spin and is usually as large or larger. The real moments on uranium, and their order, may be quite different, or they may vanish.", "The fillings of the 5f orbitals in these states weren't compared, so some of the difference between them may not be a coupling of the spins.", "r²SCAN puts the filled 5f levels of uranium too high and the empty ones too low, so the real gap may be much wider than r²SCAN's, as it was by 1.5 to 2 eV in our tests of three dioxides.", "The ground state's two gaps alone don't show whether spin–orbit coupling has inverted the bands."], "caution": "Some of these results are doubtful; see the notes after them.", "structure": {"cell": {"a": 6.583, "b": 8.416, "c": 7.017, "beta": 90.7}, "sites": [["Na", "1a", 0, 0, 0], ["Ga", "2l", 0.5, 0.2292, 0.5], ["U", "1b", 0, 0.5, 0], ["Br", "2m", 0.261, 0, 0.3453], ["Br", "2n", 0.2212, 0.5, 0.3245], ["Br", "4o", 0.2464, 0.268, 0.8534]], "relaxed_in": "r²SCAN+rVV10", "starting_structure": "a calculated one from the Alexandria database"}, "values": {"magnetic_order": "antiferromagnetic", "kind_of_order_is_decided_in_this_method": true, "net_moment_μB_per_formula_unit": 0.0, "site_moments_μB": {"U": [1.56, -1.56], "Br2": [0.05, -0.05], "Br3": [0.04, -0.04]}, "with_spin_orbit": {"sizes_of_spin_moments_μB": {"U": 1.37}}, "without_it_on_the_same_k_points": {"sizes_of_spin_moments_μB": {"U": 1.56}}, "list_of_orders": [{"order": "the ground state's order (spins opposed in none of the U–U pairs at 6.61 Å, all at 7.07 Å and all at 8.43 Å)", "energy_meV_per_magnetic_atom": -18.2}, {"order": "spins opposed in none of the U–U pairs at 6.61 Å, all at 7.07 Å and none at 8.43 Å", "energy_meV_per_magnetic_atom": -17.5}, {"order": "spins opposed in all of the U–U pairs at 6.61 Å, none at 7.07 Å and all at 8.43 Å", "energy_meV_per_magnetic_atom": -15.9}, {"order": "spins opposed in all of the U–U pairs at 6.61 Å, none at 7.07 Å and none at 8.43 Å", "energy_meV_per_magnetic_atom": -15.7}, {"order": "parallel spins", "energy_meV_per_magnetic_atom": 0}]}, "ground_state": {"method": "r²SCAN+rVV10", "program": "dft", "energy_above_hull_meV_per_atom": 173}, "notes_on_the_results": {"notes": ["By their coarse meshes of k-points, the list's energies can be several meV off.", "The crystal's strongest bonds, judged by their lengths, formed layers before its relaxation, and now form a three-dimensional network.", "Spins are parallel out to 6.58 Å, and opposed in all of the U–U pairs at 7.02 Å and in all at 8.42 Å. The spins form alternating (011) layers, 5.4 Å apart.", "This is the lowest state found from nine collinear starts. The list's distances and energies, per U, are from rougher runs with fewer k-points, on the structure relaxed from parallel spins. With the two compared states relaxed and with the full k-points, this state lies 22 meV per U below parallel spins. The list leaves out further states, from −13.1 up."]}}